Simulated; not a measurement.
{"material": "amorphous Sn₅₁Ga₃₈Zn₁₁ oxide", "family": "amorphous oxide semiconductors", "design": {"base": "Sn", "second": "Zn", "second_percent": 11, "third": "Ga", "third_percent": 38, "fourth": null, "fourth_percent": 0}, "nominal_atomic_percent": {"Ga": 14.07, "O": 62.96, "Sn": 18.89, "Zn": 4.07}, "method": "The learned potential PET-MAD-S 1.6 cooled 6 melts of about 100 atoms (starting temperature 3400 to 3700 K) at 75 to 81 K/ps, with its pressure corrected to DFT's, to 45% of their starting temperature, and then to 300 K in a few ps. r²SCAN+rVV10 then relaxed each glass's atoms and volume at 0 K. Springs kept the hot anions from pairing. So fast a quench leaves more disorder than a real glass has, and the composition may really crystallise or unmix. VASP then calculated the cells in r²SCAN+rVV10 at one k-point, without spin. A cell counts as relaxed if no force is over 0.15 eV/Å. A learned potential proposes how the ions follow a strain or a field, and directions in which it slides are pinned. That can leave one cell's modulus a fifth too high. The moduli are Voigt's averages, an upper bound. Neighbours are counted within 1.32 times the cation's usual distance to its three nearest anions, and their means are over the cations. The mean bond length averages each kind of bond's median. The formation energy is from the elements' crystals and molecules, whose runs had their own cutoff and k-meshes, with no correction. The electrons' responses are plain r²SCAN's. ε∞ is from our DFT code, by perturbation theory on a 3×3×3 mesh, with the cells as VASP had relaxed them. The ions' part of κ is VASP's, with Born charges from a finite field at one k-point. The spectrum is VASP's, of independent electrons on a 3×3×3 mesh, with the empty bands raised by HSE06's shift. Tauc's line is fitted where α is 30,000 to 200,000 per cm, and no gap is given where it ends well below the cells' lowest transitions. The index is at 633 nm, from our DFT code's ε∞, with that spectrum's dispersion.", "check_against_measurements": {"summary": "Against measurements on dense films and bulk glasses of oxides and oxynitrides, this method's mean error, and its root-mean-square error in a change, were: density 1% low and 5% (45 cases); Young's modulus 18% low and 21% (29 cases); index 1% high and 3% (34 cases); dielectric constant κ 3% low and 37% (76 cases); Tauc gap 13% low and 23% (31 cases, and 1 with no value). Over amorphous materials of all sorts, they were 1% high and 2% for 50 bond lengths, and 1% high and 13% for 53 coordination numbers. No formation energy or thermal conductivity was compared. Those cases had ε∞ from VASP's finite field at one k-point, so the index and κ with our DFT code's ε∞ haven't been compared with measurements.", "properties": {"density": {"bar": "met", "least_change_taken_as_resolved": "12%"}, "Young's modulus": {"bar": "missed, with an error in a change of 21% (23% among films), against a bar of 11% and 64% for predicting no change", "least_change_taken_as_resolved": "26%"}, "refractive index": {"bar": "missed, with an error in a change of 4.1% among films, against a bar of 3.5% and 19% for predicting no change", "least_change_taken_as_resolved": "7%"}, "dielectric constant κ": {"bar": "missed, with an error in a change of 37% (45% among films), against a bar of 15% and 90% for predicting no change", "least_change_taken_as_resolved": "57%"}, "mean bond length": {"bar": "missed, with an error in a change of 2.7% among films, against a bar of 2% and 22% for predicting no change", "least_change_taken_as_resolved": "4%"}, "mean coordination number": {"bar": "missed, with an error in a change of 13% (15% among films), against a bar of 10% and 69% for predicting no change", "least_change_taken_as_resolved": "17%"}}}, "density_g_per_cm3": {"mean": 6.055, "standard_error": 0.055, "cells": 6}, "youngs_modulus_gpa": {"mean": 125.186, "standard_error": 3.962, "cells": 6}, "refractive_index": {"mean": 2.072, "standard_error": 0.01, "cells": 4}, "static_dielectric_constant": {"mean": 13.175, "standard_error": 0.19, "cells": 4}, "mean_coordination": {"mean": 5.244, "standard_error": 0.031, "cells": 6}, "mean_bond_length_angstrom": {"mean": 2.002, "standard_error": 0.004, "cells": 6}, "formation_energy_ev_per_atom": {"mean": -1.826, "standard_error": 0.005, "cells": 6}, "reuss_lower_bound_on_youngs_modulus_gpa": 114.04, "neighbours": {"Ga": {"O": {"number": 4.714, "median_distance_angstrom": 1.903}}, "O": {"Ga": {"number": 1.053, "median_distance_angstrom": 1.903}, "Sn": {"number": 1.737, "median_distance_angstrom": 2.061}, "Zn": {"number": 0.293, "median_distance_angstrom": 2.002}}, "Sn": {"O": {"number": 5.779, "median_distance_angstrom": 2.061}}, "Zn": {"O": {"number": 4.583, "median_distance_angstrom": 2.002}}}, "notes_on_the_results": {"remarks": ["HSE06's highest filled and lowest empty levels at Γ, which may be a defect's, lie 2.36, 2.18, 2.34, 2.52 eV apart in the cells. It puts the six levels on each side of the gap 1.16 eV further apart, on average, than r²SCAN does.", "No Tauc gap is given, since the fitted line ends below the cells' lowest transitions.", "The cells' own indices are 2.042, 2.083, 2.088, 2.075, and those cells' mean density is 6.124 g/cm³."]}, "run_times": ["r²SCAN response to a field in our DFT code, 4 runs (100 atoms): 27 to 32 s each on one H100."]}